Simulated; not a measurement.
{"formula": "Cs2AgBi", "space_group": "Cmcm", "property": "electric field gradients and quadrupole couplings", "method": {"name": "r²SCAN+rVV10", "program": "dft", "known_error": "In our tests on 74 crystals, 83 quadrupole couplings of various elements lay typically 10% from the measured ones, and within 25% four times in five, though small ones can be far off."}, "notes": ["The gradients are for atoms at rest. Vzz is the tensor's principal value of largest size. A coupling is the size of eQVzz/h, for the isotope's tabulated quadrupole moment Q (Stone, IAEA, INDC(NDS)-0833, 2021, and for Bi arXiv:2503.19488). The gradients are calculated with harder PAW data than usual, which can change the gradients at elements other than Bi by about a tenth.", "Spin–orbit coupling is left out, which can move the gradients at and beside Bi. In our tests it moved some heavy elements' by next to nothing, and Bi's in Bi₂Se₃ by over half.", "The remaining notes are on the crystal's structure and ground state.", "The gap in r²SCAN+rVV10 is typically 20 to 30% too narrow, by our tests.", "With spin–orbit coupling a gap in r²SCAN+rVV10 is usually too narrow, so it needn't be nearer the real one than the gap without."], "values": {"sites": {"Cs": {"Vzz_1e21_V_per_m2": -4.42, "asymmetry": 0.24, "isotope": "133Cs", "quadrupole_coupling_size_MHz": 0.367, "highest_NQR_line_MHz": 0.078}, "Ag": {"Vzz_1e21_V_per_m2": -18.8, "asymmetry": 0.04}, "Bi": {"Vzz_1e21_V_per_m2": -26.0, "asymmetry": 0.79, "Vzz_axis": "along a", "isotope": "209Bi", "quadrupole_coupling_size_MHz": 266, "highest_NQR_line_MHz": 41.9}}}, "structure": {"cell": {"a": 11.68, "b": 8.486, "c": 6.868}, "sites": [["Cs", "8g", 0.1688, 0.3394, 0.25], ["Ag", "4a", 0, 0, 0], ["Bi", "4c", 0, 0.7447, 0.25]], "relaxed_in": "r²SCAN+rVV10", "starting_structure": "a calculated one, made by putting other elements into a structure from the Materials Project or the Crystallography Open Database and relaxing it with the learned potential PET-OMat"}, "ground_state": {"method": "r²SCAN+rVV10", "program": "dft", "energy_above_hull_meV_per_atom": 0, "magnetic_order": "none"}, "notes_on_the_results": {"notes": ["By Löwdin's projections, Bi's p orbital along the axis of Vzz holds 1.38 electrons, and the two across it 1.28 each on average. These counts move charge from anions to cations, so they compare only between sites with like neighbours, and to about 0.03 electron. In our tests an imbalance of under 0.2 electron followed the gradient poorly."]}, "run_times": {"this_property": ["r²SCAN+rVV10 single point with electric field gradients (8 atoms, 144 k-points, 800 eV cutoff): 70 s on 4 vCPUs (Intel Xeon).", "r²SCAN+rVV10 single point (8 atoms, 144 k-points): 16 s on 4 vCPUs (AMD EPYC).", "Together these used 5.7 vCPU-minutes."]}}